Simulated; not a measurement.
{"fragment": "SiH2F", "formula": "SiH2F", "face": "HfSi(210)", "about": "Part of a network of reactions for the thermal atomic layer deposition of HfSi on itself. The slab was cut from the crystal at rev-vdW-DF2's lattice (a = 6.878, b = 3.778, c = 5.234 Å), and is 6.0 Å thick, with its lowest 42% of atoms held and Si outermost. In rev-vdW-DF2 it had the lowest surface energy of 39 endings of 9 low-index faces that aren't polar, each in its smallest cell, at chemical potentials midway between those of the film's equilibria with its two neighbouring solids. In rev-vdW-DF2's tests of this slab with Cl, CO and an adatom, a finer k-mesh than the energies' moved an energy of adsorption by up to 0.004 eV (0.2%), a wider cell (where the site was the same) by 0.009 eV (0.5%), and more held layers by 0.07 eV (4.1%), where the percentages are of those energies' mean size.", "method": "Plane-wave PAW DFT. rev-vdW-DF2 made the structures and vibrations, from starts that learned potentials proposed, and r²SCAN+rVV10, optB88-vdW and RPBE are single points on those structures. optB88-vdW is close kin to rev-vdW-DF2, so their agreement shows little, and RPBE has no dispersion, so it binds large fragments too weakly. A star marks what is adsorbed. Each fragment is alone in its cell on a clean face, where a film that grows is crowded and rough. Energies are electronic, with no zero-point energy unless they say so. The slab is Hf24Si24, with its lowest 20 atoms held, in a cell of 1.07 nm² by 22.5 Å, with a dipole correction. Its k-mesh is 2×2 shifted for structures and 3×3 for energies, which are extrapolated from a Gaussian smearing of 0.2 eV. Each energy had a search for lower electronic states. rev-vdW-DF2's also tested for a magnet, and the other methods have spin only where it found one. Free molecules and solids were relaxed in rev-vdW-DF2 too, in cells and meshes of their own, and each method has one cutoff for them and the slab. Atoms count as bonded within 1.22 times the sum of their covalent radii plus 0.1 Å, and hollows of different stacking aren't told apart. Wavenumbers are with the slab held still, so by the reduced mass the stretch of a bond to one of its atoms is too low, by up to about half where that atom is much the lighter.", "search": "The learned potential PET-MAD relaxed 40 starts, which were made by docking it at random sites. It then tried 16 changes to the lowest. Another learned potential relaxed 96 more starts. DFT relaxed 5 of the proposed structures.", "known_errors": ["Against 9 binding energies of H, O and small molecules on Ru, Rh and Ir, derived from measurements, the mean absolute error was 0.33 eV (29% of the mean size) in rev-vdW-DF2, 0.49 (43%) in r²SCAN+rVV10, 0.33 (29%) in optB88-vdW and 0.29 (25%) in RPBE. In rev-vdW-DF2, all of them were too strong. RPBE's error is mostly that of NH₃ and two alkanes, which it binds too weakly or not at all. In rev-vdW-DF2, 7 differences between them of over 0.2 eV (0.61 on average) were 25% off, and 100% had the right sign. So rev-vdW-DF2 missed our pass mark (0.2 eV and 25%, with differences under 50% off and 85% right in sign). Trends between faces are barely tested. No measured case had a halogen, a precursor or a large ligand, or was on Mo or a compound.", "A random 75 early fragments were searched again, about three times as hard and from another seed. In rev-vdW-DF2 that found a state over 0.1 eV lower (3% of a mean formation energy) in 6 of them, by at most 0.8 eV. The larger ones among them had had about 50 to 65 starts on PET-MAD, where later ones have 112."], "first_starts_that_became_something_else_on_PET-MAD": {"SiH2* + F*": 1}, "formation_energy_eV": {"reaction": "HF(g) + SiH4(g) → SiH2F* + 1.5 H2(g)", "rev-vdW-DF2": -2.12, "r²SCAN+rVV10": -2.26, "optB88-vdW": -2.06, "RPBE": -1.42, "range": "0.84 eV, 43% of their mean size (0.20 eV without RPBE)", "signs": "agree"}, "in_rev-vdW-DF2": {"bonded": "Si to 2 Hf and 1 Si; H to 1 Hf (×2)", "bonds_to_the_slab_Å": {"Si2–Si(s)": [2.34], "Si2–Hf(s)": [2.7, 2.73], "H3–Hf(s)": [2.11], "H4–Hf(s)": [2.07]}, "own_bonds_Å": {"F1–Si2": 1.61, "Si2–H3": 1.58, "Si2–H4": 1.59}, "bader_charge_e": -0.58, "bader_charges_e": {"F1": -0.85, "Si2": 1.6, "H3": -0.67, "H4": -0.65}, "work_function_eV": {"clean": 4.4, "with_it": 4.62}, "d_band_centre_of_the_bonded_atoms_when_clean_eV": 1.42, "largest_move_of_a_slab_atom_Å": 0.16, "wavenumbers_cm-1": "93 104 172 273 290 489 516 838 1144 1229 1575 1655", "poses_and_their_eV_above_it_on_the_structures_mesh": [["Si to 2 Hf and 1 Si; H to 1 Hf (×2)", 0.0], ["Si to 2 Hf and 1 Si; H to 1 Hf (×2)", 0.05], ["Si to 2 Hf; H to 1 Hf", 0.06], ["F to 1 Hf; Si to 3 Hf; H to 1 Hf", 0.1], ["Si to 2 Hf; H to 1 Hf", 0.21]], "structure_Å": "F1 0.00 0.00 3.00; Si2 -0.36 -0.28 1.45; H3 -1.92 -0.45 1.60; H4 0.52 -1.59 1.24; Hf(s) 0.69 -1.34 -0.81; Hf(s) -2.33 0.05 -0.41; Si(s) -0.01 1.51 -0.02"}, "run_times": ["a search for a fragment's poses with the learned potential PET-MAD (52 atoms): 114 s on 16 vCPUs (Intel Xeon).", "relaxations with a learned potential, and not DFT (52 atoms): 7 s on one shared H100.", "rev-vdW-DF2 relaxation of a slab, 6 runs (48 to 52 atoms): 61 to 108 s each on 16 vCPUs (AMD EPYC, Intel Xeon).", "rev-vdW-DF2 single point on a slab, with a search for lower electronic states, 4 runs (48 to 52 atoms): 25 to 657 s each on 16 vCPUs (AMD EPYC, Intel Xeon).", "r²SCAN+rVV10 single point on a slab, with a search for lower electronic states, 2 runs (48 to 52 atoms): 90 to 134 s each on 16 vCPUs (AMD EPYC, Intel Xeon).", "optB88-vdW single point on a slab, with a search for lower electronic states, 2 runs (48 to 52 atoms): 30 to 50 s each on 16 vCPUs (AMD EPYC).", "RPBE single point on a slab, with a search for lower electronic states, 2 runs (48 to 52 atoms): 24 to 49 s each on 16 vCPUs (AMD EPYC).", "rev-vdW-DF2 force constants of an adsorbate by finite differences in the DFT code (52 atoms): 748 s on 16 vCPUs (Intel Xeon)."]}